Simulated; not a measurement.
{"film": "Ru", "face": "Ru(0001)", "precursor": "Ru(EtCp)2", "co_reactants": ["HI", "H2"], "abbreviations": {"EtCpH": "1-ethylcyclopentadiene, C7H10", "EtCp": "ethylcyclopentadienyl, C7H9"}, "about": "A calculated cycle of thermal atomic layer deposition (ALD), in growth on one face of the film itself, so it says nothing of nucleation on another material. Its values are calculated, and use a measurement only where they say so. The precursor and the process may never have been tried, and volatility wasn't calculated. * marks an adsorbed species, (g) a gas and (s) a solid. Formulas show which atoms are joined, and no multiple bonds.", "caveat": "In rev-vdW-DF2's tests of this slab with Cl, CO and an adatom, a finer k-mesh than the energies' moved an energy of adsorption by up to 0.01 eV (0.5%), a wider cell (where the site was the same) by 0.01 eV (0.6%), and more held layers by 0.07 eV (3.3%), where the percentages are of those energies' mean size.", "series": ["Thermal ALD on Ru(0001) with HI and then H2, in which the metal's precursor changes", "Thermal ALD on Ru(0001) from Ru(EtCp)2, in which the co-reactant changes", "Thermal ALD from Ru(EtCp)2 and HI and then H2, in which the film or its face changes"], "conditions": "Ru(EtCp)2 at 10 Pa for 2 s, then HI at 100 Pa for 10 s, then H2 at 100 Pa for 10 s, each followed by 5 s in vacuum.", "method": {"slab": "The slab was cut from the crystal at rev-vdW-DF2's lattice (a = 2.711, c = 4.276 Å), and is 6.4 Å thick, with its lowest 50% of atoms held.", "dft": "Plane-wave PAW DFT in our DFT code. Each adsorbed fragment and each step was calculated alone on a slab about 11 to 14 Å wide. Learned potentials proposed poses and paths, and rev-vdW-DF2 gave the structures and the adsorbates' harmonic vibrations. r²SCAN+rVV10, optB88-vdW and RPBE are single points on those. optB88-vdW is close kin to rev-vdW-DF2, so their agreement shows little. RPBE has no dispersion, and can leave a molecule unbound on those structures, which acts as a false barrier to its landing, so its kinetics means little for bulky precursors.", "network": "The steps were listed by rule: the loss of each ligand, the scissions of small fragments, chosen transfers of H and of ligands, and the ways to volatile products. A step outside that list may be faster. A metal complex or silane that any of our cycles doses is taken only in the pose in which it lands, even where a step makes it on the face. Some have a form that is lower by 0.2 to about 2 eV, so such a step can be far too slow. A larger ligand breaks down only by the one or two routes that a rough search with the learned potential PET-MAD found easiest, and takes H in one order. That choice matters: for one Ru precursor, adding other cycles' carbon fragments cut the growth 7 to 600 times, and the precursor's own deposition thousands of times.", "rates": "Harmonic transition-state theory, on the adsorbates' own modes less a saddle's lowest, with those under 50 cm⁻¹ raised to that, and ideal gases with their full entropy. There's no tunnelling, and equivalent paths count once. Diffusion and a molecule's landing in its adsorbed state are assumed to have no barrier. An atom joins or leaves a solid, with no barrier, as a bare adatom. On a flat face a lone one usually lies well above the solid, so the last ligand may leave more easily at a real step or island. A metal atom can also do so with one of the face's O, as at a kink, and in a further run with one halogen. Either can give etching, which may or may not be real. Where DFT's layers of a compound film's own elements, or of Al or Zn, gather into islands, atoms also pass straight between those and the solids, which can speed etching as well as growth, though a step's values are a lone adatom's. Other atoms first have to leave theirs.", "simulation": "Our own mean-field rate equations, with 15 sites a nm² and nothing fitted to measurements, ran from the clean face for up to 100 cycles. Residues can go on building up for thousands, so even a growth that isn't marked as still changing may later fall, or stop. By-products never return, one with a metal, Si or B but no C or H leaves no faster than its vapour pressure in that functional allows (where it isn't also a reactant, and the calculated solids and 100 Pa of O2 can make it up; RPBE's is often many powers of ten above the others', and can give false etching), and the face keeps its structure. In a cycle, residues stay on top and block the face, and a solid that their chemical potentials favour is only noted. The precursor was also run by itself, on the steps that all its cycles on this face share, and once more with its metal's carbides, nitrides, oxides and phosphides free to grow and one atomic layer of the film within reach. Any carbon of its own can also become graphite, with no barrier, in a third such run, and in no other. In those three its own O, and its N except on a nitride, are crowded as its other fragments are. No other solid has a surface of its own, so the model can miss the growth of an oxide that ends a real window. The cycles ended sooner only where they repeated exactly, or were very slow to integrate. Any others are marked as still changing if their deposit varied by over 5% plus 0.005 atoms a nm² in the last 30, unless they swing. A swing's mean can depend on the time steps. Bare foreign adatoms that are under 1e-20 a site name no solid, unless the face also holds islands of them, or bare carbon chains.", "crowding": "A fragment's binding weakens as in DFT's layers of it, or of one with the same two or more atoms other than H, and steeply beyond the densest, which a small cell can make too sharp for a large ligand. Any other, and NH3, is raised by the layer's spreading pressure times its van der Waals footprint, and if it's volatile by at most its binding. Any attraction in DFT's layers is left out, unless single atoms gather into islands. A gas with a calculated vapour pressure counts as volatile above 1e-4 Pa, a sharp switch that can itself start or stop the growth. Only this cycle's own layers lend their curves, so another cycle on this face may crowd the same fragment differently. A molecule that may lie on top of the layer takes almost no room, so one that evaporates slowly can pile up past a layer. A metal complex's saddle is raised as its reactants are, and any other by the mean of its two sides. There are no hydrogen bonds between unlike species, so NH3 and H2O are hindered too much. In 5678 of our rev-vdW-DF2 calculations of a fragment or a saddle in a layer of another, made after this rule was chosen, the mean rise was 0.52 eV, and 0.80 eV by this rule, whose mean error was 0.50 eV (77% of the rises' mean size). 40% of those layers were of O, CO, Cl or F, and 75% on pure metals. A full layer can jam, since a step's products need their whole size in it, which can give a false lack of growth. Growth can be very sensitive to those sizes: making one residue 7% smaller cut one cycle's a hundredfold, and giving fragments that differ only in H their own sizes, in place of one, moved some onsets by over 200 K, in several functionals alike. The model also assumes that H crowds only H, that bare metal atoms crowd only each other, that a co-reactant's own O, N, halogen, Si, B, Al or Zn species crowd only each other (but for O beside a halide or oxide precursor), and that all the rest crowd each other. In DFT's layers those groups do crowd each other. The assumption stands in for a real layer's defects and for reactions on top of it, so the groups' amounts can add up to more than a real face holds. One further run has a single group. Where a layer was calculated in two cells, and its lone fragment binds more strongly in the wider one than in the narrower, that gain is left out, as is any smaller repulsion."}, "checks_against_measurements": ["This model missed our pass mark against published processes (70% of each outcome right, and temperatures within 50 K, better than guessing their median and 75% in order). So did an earlier version, whose cases guided its changes. It ran at its own doses, on flat faces, and is fitted to no case, but wasn't built blind to any. Growth counted, self-limited or not, at any temperature that the paper tried, unless one foreign solid stayed favoured. The figures are rev-vdW-DF2's. Its new cases are too few for a pass. Of 6 processes that grew the metal, it grew it in 3, but all of those are just old cases with one more dose. In 6 that grew an oxide or a nitride, it grew no metal, but nothing else either. For 7 precursors, its temperatures of decomposition were a mean 219 K from the published ones (42% of the absolute temperature; +162 K with its sign), or 120 K (23%; +40 K) if their carbon can become graphite, against 85 K for guessing their median. Many of the published ones are only upper bounds, and one is disputed. On the old cases, which are no test of the changes, it grew the metal in 19 of the 24 that did (RPBE in 4, and rev-vdW-DF2 in 2 if every adsorbate crowds every other), and wrongly in 3 of the 11 that didn't. It was off by 78 K (16%; +58 K) in 18 lowest reported temperatures of growth, against 47 K for guessing, and by 267 K (50%; +255 K) in 8 of decomposition, or 126 K (24%; +37 K) with graphite, against 86 K. Temperatures outside 50 to 650 °C count as those ends, and without graphite 9 of the 15 precursors didn't decompose below 650 °C. Most of the processes that grew the metal burn the ligands of Ru, Rh or Ir, and none confirms the model's growth from a chloride, or of a silicide or an aluminide.", "Against the tabulated enthalpies of 26 whole reactions of 12 precursors (halides, carbonyls and RuO₄), for each molecule of precursor, the mean absolute error was 1.57 eV (47% of the mean size) in rev-vdW-DF2, 1.59 (47%) in r²SCAN+rVV10, 1.94 (57%) in optB88-vdW and 1.76 (52%) in RPBE. Every one was too far uphill in every method, so the methods' spread doesn't show this error. VASP repeated three of them in all but RPBE, and was a further 0.05 to 0.36 eV uphill (2% to 13% of the error). In rev-vdW-DF2, 93 differences between them of over 0.3 eV (5.1 on average) were 15% off, and 95% had the right sign. So rev-vdW-DF2 missed our pass mark (0.5 eV and 15%). For 3 that burn two precursors' ligands, the mean absolute error was 5.53 eV (8.9% of the mean size) in rev-vdW-DF2, 4.46 (7.1%) in r²SCAN+rVV10, 5.67 (9.1%) in optB88-vdW and 4.88 (7.8%) in RPBE. So rev-vdW-DF2 missed our pass mark (the same).", "Against 15 barriers of small molecules on Ru, Rh, Ir and NiAl, derived from measurements (three are those of functionals that match molecular beams, one of them RPBE), the mean absolute error was 0.41 eV (46% of the mean size) in rev-vdW-DF2, 0.50 (55%) in r²SCAN+rVV10, 0.35 (39%) in optB88-vdW and 0.16 (18%) in RPBE. On average rev-vdW-DF2 put the 7 from the gas 0.56 eV (77%) too low, the 5 splittings on the surface 0.29 eV (31%) too low and the 3 recombinations 0.28 eV (22%) too high. In rev-vdW-DF2, 29 differences between them of over 0.2 eV (0.87 on average) were 58% off, and 86% had the right sign. So rev-vdW-DF2 missed our pass mark (0.2 eV and 25%, with differences under 50% off and 85% right in sign). RPBE met it. Trends between faces are barely tested. No measured case had a halogen, a precursor or a large ligand, or was on Mo or a silicide.", "Against 9 binding energies of H, O and small molecules on Ru, Rh and Ir, derived from measurements, the mean absolute error was 0.33 eV (29% of the mean size) in rev-vdW-DF2, 0.49 (43%) in r²SCAN+rVV10, 0.33 (29%) in optB88-vdW and 0.29 (25%) in RPBE. In rev-vdW-DF2, all of them were too strong. RPBE's error is mostly that of NH₃ and two alkanes, which it binds too weakly or not at all. In rev-vdW-DF2, 7 differences between them of over 0.2 eV (0.61 on average) were 25% off, and 100% had the right sign. So rev-vdW-DF2 missed our pass mark (0.2 eV and 25%, with differences under 50% off and 85% right in sign). Trends between faces are barely tested. No measured case had a halogen, a precursor or a large ligand, or was on Mo or a compound."], "this_network": {"fragments": 60, "steps": {"with a saddle": 70, "with an estimated top": 2, "dropped, since a fragment of theirs falls apart by itself": 1}, "layers": 8}, "how_steps_are_given": "Each functional's list is the reaction energy and the barrier (electronic, in eV), and log10 of the rate constant per second at 200, 300 and 400 °C. All are for the bare face, and count from reactants that lie apart, so crowding changes them. A rate is the constant times each reactant's coverage, and a landing's is for one site at its dose's pressure. The bonds and the prefactor are rev-vdW-DF2's, and the prefactor goes with the electronic barrier at 300 °C. The lists of fastest steps rank only scissions, chosen transfers and desorption, and not additions or most other reverse steps, which may be faster.", "cycle": {"simulation": "rev-vdW-DF2's at 450 °C", "outcome": "self-limited growth, with solid C favoured", "its last cycle's balance for each Ru atom, to two figures, without traces but with side reactions, which an endless supply of gas can make huge": "Ru(EtCp)2(g) + 1700 HI(g) → Ru(s) + 3.6 C2H4(g) + 850 H2(g) + 850 I2(g) + 6.8 CH4(g) + 27 I(g)", "doubt": "For its gases to leave at 450 °C, the model's crowding has to weaken their binding: I2's by at least 2.7 eV and I's by at least 1.5 eV. On a real face they may stay, or react in another way.", "route": "One closed route along that cycle's net flows, for one unit of Ru. Others run beside it, so its net reaction needn't be the balance. On balance this route takes up no HI.", "net": {"reaction": "Ru(EtCp)2(g) + 19 H2(g) → Ru(s) + 14 CH4(g)", "electronic energy, and free energy at 200, 300 and 400 °C with each gas at 1 bar, in eV": {"rev-vdW-DF2": [-14.12, -8.84, -8.32, -7.72], "r²SCAN+rVV10": [-15.85, -10.57, -10.04, -9.45], "optB88-vdW": [-14.11, -8.84, -8.31, -7.71], "RPBE": [-15.99, -10.72, -10.19, -9.59]}, "agreement": "The functionals agree on the sign at 300 °C, where they differ by up to 1.88 eV, or 20% of its mean size.", "by_other_methods": {"about": "Enthalpy at 298 K, partly from measurement. The gases and the solid's free atoms are in each method, in Gaussians, with rev-vdW-DF2's vibrations. The atoms condense by their elements' measured enthalpies of sublimation (CRC Handbook, 2000), and a compound forms from its elements in rev-vdW-DF2. It has no spin–orbit coupling, whose lowering of a heavy atom would put deposition further downhill. No rate or simulation uses it. Against the tabulated enthalpies of 12 reductions of gaseous halides and oxides by H₂, the mean absolute error was 0.46 eV (20% of the mean size) in ωB97M-V, 0.55 (23%) in ωB97M(2) and 0.35 (15%) in CCSD(T). So ωB97M-V missed our pass mark (0.5 eV and 15%). On the 26 reactions by which the slabs' methods were checked, the mean absolute error was 0.72 eV (21% of the mean size) in ωB97M-V, 0.85 (25%) in ωB97M(2) and 0.32 (9.4%) in CCSD(T). On the 3 that burn ligands, the mean absolute error was 1.68 eV (2.7% of the mean size) in ωB97M-V, 1.68 (2.7%) in ωB97M(2) and 0.32 (2.1%) in CCSD(T) (on the 1 that gave a value). No scored case had Rh or Ir.", "enthalpy_at_25_°C_eV": {"CCSD(T)": -12.03, "ωB97M-V": -12.84, "ωB97M(2)": -12.08}}}, "doses": [{"dose": "Ru(EtCp)2", "sum": "Ru(EtCp)2(g) → Ru(s) + 2 CCHCHC(C)CHC* + 6 H2(g)", "steps": [{"step": "Ru(EtCp)2(g) → Ru(EtCp)2*", "rev-vdW-DF2": [-1.45, 0.0, 3.7, 3.6, 3.6], "r²SCAN+rVV10": [-1.83, 0.0, 3.7, 3.6, 3.6], "optB88-vdW": [-1.45, 0.0, 3.7, 3.6, 3.6], "RPBE": [0.58, 0.58, -7.1, -5.9, -5.1]}, {"step": "Ru(EtCp)2* → Ru(cyclo[C(CHCH3)CHCHCHCH])(EtCp)* + H*", "rev-vdW-DF2": [-2.03, 0.39, 10.0, 10.5, 10.9], "r²SCAN+rVV10": [-2.22, 0.37, 10.3, 10.8, 11.1], "optB88-vdW": [-1.85, 0.52, 8.6, 9.4, 10.0], "RPBE": [-0.9, 0.7, 6.8, 7.9, 8.7], "bonds_at_the_saddle": "C–H 1.45 Å", "log10_prefactor": 14.0}, {"step": "Ru(cyclo[C(CHCH3)CHCHCHCH])(EtCp)* → Ru(EtCp)* + cyclo[C(CHCH3)CHCHCHCH]*", "rev-vdW-DF2": [-0.86, 0.1, 12.1, 12.3, 12.5], "r²SCAN+rVV10": [-0.89, 0.13, 11.8, 12.1, 12.3], "optB88-vdW": [-0.93, 0.07, 12.5, 12.7, 12.8], "RPBE": [-1.11, 0.18, 11.3, 11.6, 11.9], "bonds_at_the_saddle": "Ru–C 2.59 Å", "log10_prefactor": 13.2}, {"step": "Ru(EtCp)* → Ru(cyclo[C(CHCH3)CHCHCHCH])* + H*", "rev-vdW-DF2": [-0.16, 0.72, 6.3, 7.3, 8.1], "r²SCAN+rVV10": [-0.23, 0.71, 6.4, 7.4, 8.2], "optB88-vdW": [0.09, 0.83, 5.1, 6.3, 7.2], "RPBE": [0.87, 1.09, 2.3, 4.0, 5.3], "bonds_at_the_saddle": "C–H 1.62 Å", "log10_prefactor": 13.6}, {"step": "Ru(cyclo[C(CHCH3)CHCHCHCH])* → Ru* + cyclo[C(CHCH3)CHCHCHCH]*", "rev-vdW-DF2": [-0.47, 0.45, 7.8, 8.7, 9.4], "r²SCAN+rVV10": [-0.49, 0.44, 8.0, 8.9, 9.5], "optB88-vdW": [-0.51, 0.43, 8.1, 8.9, 9.6], "RPBE": [-0.56, 0.45, 7.9, 8.8, 9.4], "bonds_at_the_saddle": "Ru–C 2.54 Å", "log10_prefactor": 12.7}, {"step": "cyclo[C(CHCH3)CHCHCHCH]* → cyclo[C(CHCH2)CHCHCHCH]* + H*", "times": "2", "rev-vdW-DF2": [-0.41, 0.56, 8.0, 8.8, 9.4], "r²SCAN+rVV10": [-0.52, 0.54, 8.2, 9.0, 9.6], "optB88-vdW": [-0.26, 0.66, 6.9, 7.9, 8.7], "RPBE": [-0.18, 0.69, 6.5, 7.6, 8.4], "bonds_at_the_saddle": "C–H 1.38 Å", "log10_prefactor": 13.7}, {"step": "cyclo[C(CHCH2)CHCHCHCH]* → cyclo[C(CHCH)CHCHCHCH]* + H*", "times": "2", "rev-vdW-DF2": [-0.18, 0.42, 9.8, 10.3, 10.7], "r²SCAN+rVV10": [-0.22, 0.42, 9.8, 10.4, 10.8], "optB88-vdW": [-0.1, 0.49, 9.0, 9.7, 10.2], "RPBE": [-0.09, 0.5, 8.9, 9.6, 10.1], "bonds_at_the_saddle": "C–H 1.59 Å", "log10_prefactor": 14.0}, {"step": "cyclo[C(CHCH)CHCHCHCH]* → cyclo[C(CHC)CHCHCHCH]* + H*", "times": "2", "rev-vdW-DF2": [-0.24, 0.36, 10.5, 11.0, 11.4], "r²SCAN+rVV10": [-0.29, 0.35, 10.5, 11.0, 11.4], "optB88-vdW": [-0.18, 0.4, 10.0, 10.6, 11.0], "RPBE": [-0.21, 0.38, 10.2, 10.8, 11.2], "bonds_at_the_saddle": "C–H 1.61 Å", "log10_prefactor": 14.1}, {"step": "cyclo[C(CHC)CHCHCHCH]* → CHCHCHC(CH)CHC*", "times": "2", "rev-vdW-DF2": [0.29, 0.95, 3.1, 4.8, 6.0], "r²SCAN+rVV10": [0.22, 1.0, 2.5, 4.3, 5.5], "optB88-vdW": [0.44, 1.01, 2.5, 4.2, 5.5], "RPBE": [0.43, 1.0, 2.5, 4.3, 5.5], "bonds_at_the_saddle": "C–C 1.99 Å", "log10_prefactor": 13.1}, {"step": "CHCHCHC(CH)CHC* → CCHCHC(CH)CHC* + H*", "times": "2", "rev-vdW-DF2": [-0.34, 0.25, 11.5, 11.8, 12.1], "r²SCAN+rVV10": [-0.38, 0.25, 11.5, 11.8, 12.1], "optB88-vdW": [-0.31, 0.27, 11.2, 11.6, 11.9], "RPBE": [-0.33, 0.25, 11.4, 11.8, 12.0], "bonds_at_the_saddle": "C–H 1.60 Å", "log10_prefactor": 14.0}, {"step": "CCHCHC(CH)CHC* → CCHCHC(C)CHC* + H*", "times": "2", "rev-vdW-DF2": [-0.23, 0.34, 10.6, 11.2, 11.6], "r²SCAN+rVV10": [-0.27, 0.39, 10.1, 10.7, 11.2], "optB88-vdW": [-0.18, 0.29, 11.2, 11.6, 12.0], "RPBE": [-0.19, 0.18, 12.4, 12.6, 12.8], "bonds_at_the_saddle": "C–H 1.61 Å", "log10_prefactor": 14.2}, {"step": "2 H* → H2*, with no saddle by assumption", "times": "6", "note": "Many starts of H2* fell apart as they relaxed on the learned potential PET-MAD, so the simulation lets it split and rejoin with no saddle, beside any path that has one. DFT didn't test that.", "reaction_energy_eV": {"rev-vdW-DF2": 0.71, "r²SCAN+rVV10": 0.77, "optB88-vdW": 0.67, "RPBE": 0.66}}, {"step": "H2* → H2(g)", "times": "6", "rev-vdW-DF2": [0.52, 0.52, 9.1, 9.9, 10.5], "r²SCAN+rVV10": [0.69, 0.69, 7.3, 8.5, 9.3], "optB88-vdW": [0.44, 0.44, 9.9, 10.6, 11.1], "RPBE": [0.28, 0.28, 11.6, 12.0, 12.3], "log10_prefactor": 14.5}, {"step": "Ru* → Ru(s)", "reaction_energy_eV": {"rev-vdW-DF2": -1.34, "r²SCAN+rVV10": -1.37, "optB88-vdW": -1.26, "RPBE": -1.24}}]}, {"dose": "H2", "sum": "2 CCHCHC(C)CHC* + 25 H2(g) → 14 CH4(g)", "steps": [{"step": "H2(g) → H2*", "times": "25", "rev-vdW-DF2": [-0.52, 0.0, 5.8, 5.7, 5.7], "r²SCAN+rVV10": [-0.69, 0.0, 5.8, 5.7, 5.7], "optB88-vdW": [-0.44, 0.0, 5.8, 5.7, 5.7], "RPBE": [-0.28, 0.0, 5.8, 5.7, 5.7]}, {"step": "H2* → 2 H*, with no saddle by assumption", "times": "25", "note": "Many starts of H2* fell apart as they relaxed on the learned potential PET-MAD, so the simulation lets it split and rejoin with no saddle, beside any path that has one. DFT didn't test that.", "reaction_energy_eV": {"rev-vdW-DF2": -0.71, "r²SCAN+rVV10": -0.77, "optB88-vdW": -0.67, "RPBE": -0.66}}, {"step": "CCHCHC(C)CHC* + H* → CCHCHC(CH)CHC*", "times": "2", "rev-vdW-DF2": [0.23, 0.57, 7.3, 8.4, 9.2], "r²SCAN+rVV10": [0.27, 0.66, 6.3, 7.6, 8.6], "optB88-vdW": [0.18, 0.47, 8.4, 9.3, 10.0], "RPBE": [0.19, 0.37, 9.4, 10.2, 10.7], "bonds_at_the_saddle": "C–H 1.61 Å", "log10_prefactor": 13.5}, {"step": "CCHCHC(CH)CHC* → CCHCHCCHC* + CH*", "times": "2", "rev-vdW-DF2": [-0.44, 0.61, 7.0, 8.1, 9.0], "r²SCAN+rVV10": [-0.51, 0.71, 5.9, 7.2, 8.2], "optB88-vdW": [-0.47, 0.52, 8.0, 8.9, 9.6], "RPBE": [-0.5, 0.42, 9.0, 9.8, 10.4], "bonds_at_the_saddle": "C–C 1.93 Å", "log10_prefactor": 13.5}, {"step": "CCHCHCCHC* → CCHCHC* + CHC*", "times": "2", "rev-vdW-DF2": [-0.03, 1.11, 2.3, 4.3, 5.7], "r²SCAN+rVV10": [-0.11, 1.12, 2.2, 4.2, 5.6], "optB88-vdW": [0.01, 1.16, 1.7, 3.8, 5.3], "RPBE": [-0.05, 1.13, 2.1, 4.1, 5.6], "bonds_at_the_saddle": "C–C 1.89 Å", "log10_prefactor": 14.0}, {"step": "CCHCHC* → CHCHC* + C*", "times": "2", "rev-vdW-DF2": [0.28, 1.3, -0.4, 1.9, 3.6], "r²SCAN+rVV10": [0.14, 1.3, -0.4, 2.0, 3.6], "optB88-vdW": [0.3, 1.33, -0.7, 1.7, 3.4], "RPBE": [0.34, 1.35, -1.0, 1.5, 3.2], "bonds_at_the_saddle": "C–C 2.00 Å", "log10_prefactor": 13.4}, {"step": "CHCHC* → CCHC* + H*", "times": "2", "rev-vdW-DF2": [0.09, 0.65, 7.6, 8.6, 9.3], "r²SCAN+rVV10": [0.06, 0.66, 7.5, 8.5, 9.2], "optB88-vdW": [0.17, 0.73, 6.7, 7.9, 8.7], "RPBE": [0.14, 0.7, 7.0, 8.1, 8.9], "bonds_at_the_saddle": "C–H 1.67 Å", "log10_prefactor": 14.3}, {"step": "CCHC* → CHC* + C*", "times": "2", "rev-vdW-DF2": [-0.33, 0.91, 4.3, 5.9, 7.1], "r²SCAN+rVV10": [-0.47, 0.86, 4.7, 6.3, 7.4], "optB88-vdW": [-0.3, 0.95, 3.9, 5.6, 6.8], "RPBE": [-0.27, 0.96, 3.7, 5.5, 6.7], "bonds_at_the_saddle": "C–C 1.90 Å", "log10_prefactor": 13.9}, {"step": "CHC* + H* → C2H2*", "times": "4", "rev-vdW-DF2": [0.07, 0.75, 5.4, 6.8, 7.8], "r²SCAN+rVV10": [0.15, 0.8, 4.9, 6.4, 7.5], "optB88-vdW": [0.02, 0.75, 5.4, 6.9, 7.8], "RPBE": [0.01, 0.74, 5.5, 6.9, 7.9], "bonds_at_the_saddle": "C–H 1.59 Å", "log10_prefactor": 13.4}, {"step": "C2H2* → 2 CH*", "times": "4", "rev-vdW-DF2": [-0.42, 0.8, 4.8, 6.2, 7.2], "r²SCAN+rVV10": [-0.53, 0.82, 4.5, 6.0, 7.0], "optB88-vdW": [-0.45, 0.78, 5.0, 6.3, 7.3], "RPBE": [-0.38, 0.79, 4.9, 6.3, 7.3], "bonds_at_the_saddle": "C–C 2.09 Å", "log10_prefactor": 13.2}, {"step": "C* + H* → CH*", "times": "4", "rev-vdW-DF2": [-0.05, 0.79, 4.9, 6.4, 7.5], "r²SCAN+rVV10": [0.04, 0.86, 4.2, 5.8, 7.0], "optB88-vdW": [-0.11, 0.79, 5.0, 6.4, 7.5], "RPBE": [-0.12, 0.78, 5.1, 6.6, 7.6], "bonds_at_the_saddle": "C–H 1.62 Å", "log10_prefactor": 13.4}, {"step": "CH* + H* → CH2*", "times": "14", "rev-vdW-DF2": [0.59, 0.66, 6.1, 7.4, 8.2], "r²SCAN+rVV10": [0.65, 0.71, 5.5, 6.9, 7.8], "optB88-vdW": [0.57, 0.66, 6.1, 7.4, 8.2], "RPBE": [0.55, 0.62, 6.5, 7.7, 8.5], "bonds_at_the_saddle": "C–H 1.50 Å", "log10_prefactor": 13.1}, {"step": "CH2* + H* → CH3*", "times": "14", "rev-vdW-DF2": [0.19, 0.63, 6.2, 7.4, 8.3], "r²SCAN+rVV10": [0.24, 0.67, 5.7, 7.0, 7.9], "optB88-vdW": [0.13, 0.62, 6.3, 7.5, 8.4], "RPBE": [0.12, 0.6, 6.5, 7.7, 8.5], "bonds_at_the_saddle": "C–H 1.59 Å", "log10_prefactor": 12.9}, {"step": "CH3* + H* → CH4*", "times": "14", "rev-vdW-DF2": [0.52, 1.16, 1.8, 4.1, 5.7], "r²SCAN+rVV10": [0.67, 1.28, 0.6, 3.1, 4.8], "optB88-vdW": [0.31, 1.06, 2.9, 5.0, 6.5], "RPBE": [-0.01, 0.96, 4.0, 5.9, 7.2], "bonds_at_the_saddle": "C–H 1.56 Å", "log10_prefactor": 14.3}, {"step": "CH4* → CH4(g)", "times": "14", "rev-vdW-DF2": [0.13, 0.13, 11.4, 11.4, 11.4], "r²SCAN+rVV10": [0.18, 0.18, 10.8, 10.9, 11.0], "optB88-vdW": [0.16, 0.16, 10.9, 11.1, 11.1], "RPBE": [-0.11, 0.0, 13.0, 13.1, 13.1], "log10_prefactor": 12.5}]}]}, "competing_reactions": {"fastest_steps_of_each_reactant_and_ligand": {"Ru(EtCp)2*": [{"step": "Ru(EtCp)2* → Ru(cyclo[C(CHCH3)CHCHCHCH])(EtCp)* + H*", "values": "as above"}, {"step": "Ru(EtCp)2* → Ru(EtCp)2(g)", "rev-vdW-DF2": [1.45, 1.45, 2.1, 4.8, 6.7], "r²SCAN+rVV10": [1.83, 1.83, -1.9, 1.5, 3.8], "optB88-vdW": [1.45, 1.45, 2.1, 4.8, 6.6], "RPBE": [-0.58, 0.0, 13.0, 13.1, 13.1], "log10_prefactor": 17.6}, {"step": "Ru(EtCp)2* → Ru(EtCp)* + (EtCp)*", "rev-vdW-DF2": [-2.26, 1.25, 0.6, 2.7, 4.2], "r²SCAN+rVV10": [-2.43, 1.25, 0.6, 2.8, 4.3], "optB88-vdW": [-2.22, 1.31, 0.0, 2.2, 3.8], "RPBE": [-1.53, 1.61, -3.2, -0.4, 1.6], "bonds_at_the_saddle": "Ru–C 2.23 Å", "log10_prefactor": 13.7}], "HI*": [{"step": "HI* → H* + I*", "note": "Its top isn't a converged saddle, but is held where a learned potential's was.", "rev-vdW-DF2": [-2.42, 0.0, 12.5, 12.5, 12.5], "r²SCAN+rVV10": [-2.64, 0.0, 12.5, 12.5, 12.5], "optB88-vdW": [-2.32, 0.0, 12.4, 12.4, 12.4], "RPBE": [-2.24, 0.02, 12.3, 12.3, 12.3], "log10_prefactor": 12.5}, {"step": "HI* → HI(g)", "rev-vdW-DF2": [0.78, 0.78, 6.7, 8.0, 8.9], "r²SCAN+rVV10": [0.9, 0.9, 5.5, 7.0, 8.1], "optB88-vdW": [0.77, 0.77, 6.8, 8.1, 9.0], "RPBE": [0.17, 0.17, 13.0, 13.1, 13.1], "log10_prefactor": 14.9}], "H2*": [{"step": "H2* → 2 H*", "rev-vdW-DF2": [-0.71, 0.04, 13.0, 13.1, 13.1], "r²SCAN+rVV10": [-0.77, 0.02, 13.0, 13.1, 13.1], "optB88-vdW": [-0.67, 0.05, 13.0, 13.1, 13.1], "RPBE": [-0.66, 0.04, 13.0, 13.1, 13.1], "bonds_at_the_saddle": "H–H 1.18 Å", "log10_prefactor": 13.4}, {"step": "H2* → H2(g)", "values": "as above"}], "(EtCp)*": [{"step": "(EtCp)* → cyclo[C(CHCH3)CHCHCHCH]* + H*", "rev-vdW-DF2": [-0.63, 0.17, 12.1, 12.3, 12.4], "r²SCAN+rVV10": [-0.68, 0.17, 12.1, 12.2, 12.4], "optB88-vdW": [-0.57, 0.24, 11.4, 11.7, 11.9], "RPBE": [-0.48, 0.24, 11.3, 11.6, 11.8], "bonds_at_the_saddle": "C–H 1.46 Å", "log10_prefactor": 13.7}]}, "the_precursor_alone": {"about": "One dose and purge of the precursor on the clean face at 400 °C, in rev-vdW-DF2's simulation.", "gases_given_off_less_taken_up_per_nm2": {"H2(g)": 7.3, "Ru(EtCp)2(g)": -1.3}, "left_on_each_nm2": {"CCHCHC*": 2.7, "CCHCHC(C)CHC*": 0.63, "CCHC*": 0.59, "CCHCHCCHC*": 0.1}, "one_of_its_routes": "Ru(EtCp)2(g) → Ru(s) + 2 CCHCHC(C)CHC* + 6 H2(g)", "steps": [{"step": "Ru(EtCp)2(g) → Ru(EtCp)2*", "values": "as above"}, {"step": "Ru(EtCp)2* → Ru(cyclo[C(CHCH3)CHCHCHCH])(EtCp)* + H*", "values": "as above"}, {"step": "Ru(cyclo[C(CHCH3)CHCHCHCH])(EtCp)* → Ru(EtCp)* + cyclo[C(CHCH3)CHCHCHCH]*", "values": "as above"}, {"step": "Ru(EtCp)* → Ru(cyclo[C(CHCH3)CHCHCHCH])* + H*", "values": "as above"}, {"step": "Ru(cyclo[C(CHCH3)CHCHCHCH])* → Ru* + cyclo[C(CHCH3)CHCHCHCH]*", "values": "as above"}, {"step": "cyclo[C(CHCH3)CHCHCHCH]* → cyclo[C(CHCH2)CHCHCHCH]* + H*", "times": "2", "values": "as above"}, {"step": "cyclo[C(CHCH2)CHCHCHCH]* → cyclo[C(CHCH)CHCHCHCH]* + H*", "times": "2", "values": "as above"}, {"step": "cyclo[C(CHCH)CHCHCHCH]* → cyclo[C(CHC)CHCHCHCH]* + H*", "times": "2", "values": "as above"}, {"step": "cyclo[C(CHC)CHCHCHCH]* → CHCHCHC(CH)CHC*", "times": "2", "values": "as above"}, {"step": "CHCHCHC(CH)CHC* → CCHCHC(CH)CHC* + H*", "times": "2", "values": "as above"}, {"step": "CCHCHC(CH)CHC* → CCHCHC(C)CHC* + H*", "times": "2", "values": "as above"}, {"step": "2 H* → H2*, with no saddle by assumption", "times": "6", "values": "as above"}, {"step": "H2* → H2(g)", "times": "6", "values": "as above"}, {"step": "Ru* → Ru(s)", "values": "as above"}]}, "by_thermodynamics": {"about": "Each reactant's most favourable overall reaction by itself or with the film, whatever its rate, among the calculated solids and this network's gases, by rev-vdW-DF2's free energy at 300 °C.", "Ru(EtCp)2": {"reaction": "Ru(EtCp)2(g) → Ru(s) + 19/2 C(s) + 9/2 CH4(g)", "electronic energy, and free energy at 200, 300 and 400 °C with each gas at 1 bar, in eV": {"rev-vdW-DF2": [-4.77, -7.06, -7.48, -7.89], "r²SCAN+rVV10": [-4.83, -7.13, -7.55, -7.95], "optB88-vdW": [-4.96, -7.26, -7.68, -8.08], "RPBE": [-3.83, -6.12, -6.54, -6.95]}, "agreement": "The functionals agree on the sign at 300 °C, where they differ by up to 1.14 eV, or 16% of its mean size."}, "HI": "none", "H2": "none"}, "decomposition_in_the_gas": {"method": "Single points in Gaussian bases in our DFT code, on PBE0-D3(BJ) structures, for the single steps that a search with the learned potential OrbMol-v2 found likeliest. Saddles have transition-state theory's rates, and bonds that break without one a ceiling, from rejoining at every collision. The rates are for 10 Pa of the vapour in 100 Pa of N2, and are forward ones alone, so less is lost where the products rejoin. Surfaces, chains and routes of several steps aren't counted, and can be far faster. Against 5 measured rates of silanes' and aluminium alkyls' eliminations at high pressure, the rates were off by a mean factor of 18.1 in ωB97M-V, 19.8 in PBE0-D3(BJ) and 86.0 in r²SCAN-D4. As free-energy barriers, in ωB97M-V, 8 differences between them of over 0.2 eV (0.68 on average) were 29% off, and 100% had the right sign. So ωB97M-V missed our pass mark (tenfold, with differences under 50% off and 85% right in sign). No transition metal's rate was checked, nor the slowing at low pressure. These rates aren't in the simulation.", "Ru(EtCp)2": {"fastest_at_400_°C": "Ru(EtCp)2 → Ru(cyclo[C(CH2)CHCHCHCH])(EtCp) + CH3", "log10 of a ceiling on the calculated channels' forward rate per second at 200, 300 and 400 °C": {"ωB97M-V": [-18.3, -11.7, -7.0], "PBE0-D3(BJ)": [-16.8, -10.4, -5.9], "r²SCAN-D4": [-13.3, -7.5, -3.5], "ωB97M(2)": [-18.6, -11.9, -7.2], "CCSD(T)": [-17.8, -11.2, -6.6]}}, "HI": {"fastest_at_400_°C": "HI → H + I", "log10 of a ceiling on the calculated channels' forward rate per second at 200, 300 and 400 °C": {"ωB97M-V": [-24.1, -18.8, -15.0], "PBE0-D3(BJ)": [-24.3, -18.9, -15.1], "r²SCAN-D4": [-24.6, -19.2, -15.3], "ωB97M(2)": [-24.9, -19.4, -15.6], "CCSD(T)": [-25.1, -19.6, -15.7]}}, "H2": {"fastest_at_400_°C": "H2 → 2 H", "log10 of a ceiling on the calculated channels' forward rate per second at 200, 300 and 400 °C": {"ωB97M-V": [-39.8, -31.6, -25.8], "PBE0-D3(BJ)": [-38.0, -30.1, -24.5], "r²SCAN-D4": [-39.4, -31.3, -25.6], "ωB97M(2)": [-39.8, -31.6, -25.8], "CCSD(T)": [-40.2, -31.9, -26.1]}}}}, "simulated_growth": {"about": "Simulated every 25 °C. Growth is the metal's atoms a nm² in the last cycle, and counts from 0.15. It's unlimited, as in chemical vapour deposition, if it's over 30 or if a dose of the precursor by itself still deposits over a quarter as much after 200 to 1,900 s of it, on the shared steps, which lack any traps or routes that this cycle's add. That deposit may then still be changing, by tenfold or more. What one reactant deposits otherwise is named at about that share, and etching is a net loss of the metal. Such rates assume an endless supply of gas. Self-limited growth needn't be saturated, since the cycle may clear the residues that stop a reactant by itself. A window is where growth is self-limited, the metal's share of the deposit is within 9 at.% of the film's, the precursor doesn't go on depositing with its residues, and no foreign solid is named. One is named only if it's favoured at the end of every dose (in unlimited growth, of the precursor's), among the elements and the incomplete set of compounds, nearly all binary, that were calculated. The face also has to hold over one atom a nm² of each of its foreign elements, even if only in whole ligands, so a solid may be favoured within a window too. Of several, the one that gains most for each of its atoms is named, though another may be more stable. Wherever growth passed those tests as self-limited, up to five cycles were also run with the precursor's dose 100 times as long, and likewise with that of any co-reactant with Al or Zn. The precursor's part of a deposit is its metal, and that co-reactant's is all the rest. Unless that part was then under 4.5 atoms a nm², or under 7.5 times the usual growth, whole runs followed with the dose 10 and 100 times as long, and one that swings gives its mean. A rise from one length to the next is steep if each usual dose's length adds over 0.15 atoms a nm², and over a quarter of the usual growth. Growth doesn't count as self-limited where that part passes 45 atoms a nm² (80 for the precursor on a metal, with a co-reactant of Si or B, or with one of Al or Zn where the precursor alone deposits under 0.15) with or after a steep rise, even if it then levels off. Where the hundredfold dose gave under 45, but over 13.5 and over 22.5 times the usual growth, a dose 1,000 times as long was run too, which counts only if its own rise is steep. All those runs start from the clean face, which a longer dose can poison sooner, so a rise can be missed. The amounts are given up to 400 °C, and not for the further runs. All four functionals put every checked deposition from a halide, a carbonyl or RuO4 too far uphill, by about half of its enthalpy's mean size, so a lack of growth, or etching, may be false even where they agree.", "doubt": "The precursor's carbon has no sink in the model's main runs, so any that stays shuts the face, and limits the growth by assumption. A lack of deposition by the precursor alone, or a window's upper end, is therefore no sign that it's stable. In the other limit, if its carbon can also become graphite with no barrier, which may be too easy, the precursor alone first goes on depositing at 250 °C in rev-vdW-DF2. Only bare C atoms and chains become graphite, so any other fragments can jam the face, and delay that by over 100 K.", "rev-vdW-DF2": {"outcomes": {"50 to 425 °C": "no growth of Ru, with solid C favoured", "450 to 650 °C": "self-limited growth, with solid C favoured"}, "°C": [100, 150, 200, 250, 300, 350, 400], "Ru in a cycle": [0, 0, 0, 0, 0.011, 0.048, 0.095], "Ru from the precursor alone, with no sink for its carbon": [0, 0, 0, 0, 0, 0, 0], "Ru from the precursor alone, if its residues can form solids, and its carbon graphite, with no barrier": [0, 0, 0, 1.8, 3.1, 43, 700], "C left in broken ligands by its first dose": [18, 18, 18, 18, 18, 18, 18], "at_400_°C_where_the_cycles_give_no_growth": {"left_on_each_nm2": {"I*": 6.8, "CCHCHC*": 2.7, "CCHC*": 0.84, "CCHCHC(C)CHC*": 0.32}, "most_limiting_step": "CH3* + H* → CH4*, in the dose and purge of H2. Its barrier on the bare face is 1.16 eV. Made ten times faster both ways, it raises the growth a few cycles later from 0.095 to 0.83, the most of 21 tried that pile up no residue. Over the last 20 of 200 more cycles the mean growth is 0.83 with that haste, and 0.095 without."}}, "r²SCAN+rVV10": {"outcomes": {"50 to 300 °C": "no growth of Ru, with solid C favoured", "325 to 650 °C": "self-limited growth, with solid C favoured"}, "°C": [100, 150, 200, 250, 300, 350, 400], "Ru in a cycle": [0, 0, 0, 0, 0.051, 0.38, 0.66], "Ru from the precursor alone, with no sink for its carbon": [0, 0, 0, 0, 0, 0, 0], "Ru from the precursor alone, if its residues can form solids, and its carbon graphite, with no barrier": [0, 0, 0, 1.6, 1.9, 4.8, 87], "C left in broken ligands by its first dose": [20, 19, 19, 19, 18, 18, 18], "at_300_°C_where_the_cycles_give_no_growth": {"left_on_each_nm2": {"I*": 6.9, "CCHCHC*": 4.0, "C*": 0.19, "CCHC*": 0.15}, "most_limiting_step": "CH3* + H* → CH4*, in the dose and purge of H2. Its barrier on the bare face is 1.28 eV. Made ten times faster both ways, it raises the growth a few cycles later from 0.051 to 1.2, the most of 19 tried that pile up no residue. Over the last 20 of 200 more cycles the mean growth is 1.2 with that haste, and 0.051 without."}}, "optB88-vdW": {"outcomes": {"50 to 375 °C": "no growth of Ru, with solid C favoured", "400 to 650 °C": "self-limited growth, with solid C favoured"}, "°C": [100, 150, 200, 250, 300, 350, 400], "Ru in a cycle": [0, 0, 0, 0, 0.038, 0.11, 0.16], "Ru from the precursor alone, with no sink for its carbon": [0, 0, 0, 0, 0, 0, 0], "Ru from the precursor alone, if its residues can form solids, and its carbon graphite, with no barrier": [0, 0, 0, 1.9, 3.5, 43, 640], "C left in broken ligands by its first dose": [18, 18, 18, 18, 17, 17, 15], "at_375_°C_where_the_cycles_give_no_growth": {"left_on_each_nm2": {"I*": 6.8, "CCHCHC*": 2.4, "C*": 0.94, "CCHC*": 0.43}, "most_limiting_step": "CH3* + H* → CH4*, in the dose and purge of H2. Its barrier on the bare face is 1.06 eV. Made ten times faster both ways, it raises the growth a few cycles later from 0.14 to 0.85, the most of 17 tried that pile up no residue. Over the last 20 of 200 more cycles the mean growth is 0.85 with that haste, and 0.14 without."}}, "RPBE": {"outcomes": {"50 to 650 °C": "no growth of Ru"}, "°C": [100, 150, 200, 250, 300, 350, 400], "Ru in a cycle": [0, 0, 0, 0, 0, 0, 0], "Ru from the precursor alone, with no sink for its carbon": [0, 0, 0, 0, 0, 0, 0], "Ru from the precursor alone, if its residues can form solids, and its carbon graphite, with no barrier": [0, 0, 0, 0, 0, 0, 0], "C left in broken ligands by its first dose": [0, 0, 0, 0, 0, 0, 0], "at_400_°C_where_the_cycles_give_no_growth": {"left_on_each_nm2": {"I*": 4.4}}}, "rev-vdW-DF2, if every adsorbate crowds every other": {"50 to 75 °C": "no growth of Ru, with solid C favoured", "100 to 125 °C": "no growth of Ru", "150 to 425 °C": "no growth of Ru, with solid C favoured", "450 to 525 °C": "no growth of Ru", "550 °C": "no growth of Ru, with solid C favoured", "575 to 650 °C": "self-limited growth, with solid C favoured"}, "rev-vdW-DF2, if a metal atom can join or leave the film with one halogen, as at a kink": {"50 to 425 °C": "no growth of Ru, with solid C favoured", "450 to 650 °C": "self-limited growth, with solid C favoured"}}, "one_simulated_cycle": {"about": "Cycle 9 of rev-vdW-DF2's simulation at 450 °C, on each nm². Only the largest amounts are given.", "doses": [{"dose": "Ru(EtCp)2", "gases_given_off_less_taken_up": {"H2(g)": 0.79, "Ru(EtCp)2(g)": -0.17, "I(g)": 0.01}, "left_after_its_purge": {"I*": 6.1, "CCHCHC*": 2.1, "CCHC*": 1.1, "CCHCHC(C)CHC*": 0.75, "C*": 0.097, "CCHCHCCHC*": 0.074}}, {"dose": "HI", "gases_given_off_less_taken_up": {"HI(g)": -300, "H2(g)": 150, "I2(g)": 150, "I(g)": 4.7}, "left_after_its_purge": {"I*": 6.9, "CCHCHC*": 2.1, "CCHC*": 1.1, "CCHCHC(C)CHC*": 0.74, "C*": 0.097, "CCHCHCCHC*": 0.075}}, {"dose": "H2", "gases_given_off_less_taken_up": {"H2(g)": -3.2, "CH4(g)": 1.2, "HI(g)": 0.68, "C2H4(g)": 0.63, "I(g)": 0.025}, "left_after_its_purge": {"I*": 6.2, "CCHCHC*": 1.8, "CCHC*": 1.3, "C*": 0.72, "CCHCHC(C)CHC*": 0.35, "C2*": 0.15}}]}, "simulated_window_up_to_400_°C": {"rev-vdW-DF2": "none", "r²SCAN+rVV10": "none", "optB88-vdW": "none", "RPBE": "none", "agreement": "No functional has one.", "rev-vdW-DF2, if every adsorbate crowds every other": "none", "rev-vdW-DF2, if a metal atom can join or leave the film with one halogen, as at a kink": "none", "self-limited growth, without the window's other conditions": {"rev-vdW-DF2": "none", "r²SCAN+rVV10": "325 to 400 °C", "optB88-vdW": "400 °C", "RPBE": "none"}}}